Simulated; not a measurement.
{"formula": "KH4C2PO6", "space_group": "P2_1", "property": "Seebeck coefficient against doping and temperature", "of": {"carriers": "holes"}, "method": {"name": "Boltzmann equation at a constant relaxation time, on HSE06's bands with spin–orbit coupling, as our own script fitted them to its levels and r²SCAN's", "program": "The DFT code and BoltzTraP2 26.3.1", "known_error": "In our only tests with gaps over 1 eV in r²SCAN, on three oxides and TiCoSb, whose gaps reach 2.2 eV, it fell short of all 14 measured coefficients, typically by a third. Our checks add no k-points between the lines that a note describes, so a value can occasionally be off by several times what they show, above all where many bands cross near an edge, as in a supercell."}, "notes": ["Each mass is that of one parabolic band with as many holes and the same conductivity or Seebeck coefficient.", "The values without an axis are for grains of all orientations side by side. In so low a symmetry the axes are the conductivity's principal ones, which are found anew at each doping and temperature.", "While one sign of carrier conducts, the coefficient depends on how the relaxation time changes with energy, and not on its length. The second set of values has scattering in proportion to the density of states, which in doped crystals missed measurements by more, nearly always falling short, and sometimes had the wrong sign.", "Doping only moves the Fermi level in the static crystal's bands, which is crude at 10²¹ per cm³. Phonon drag and polarons are left out, and whether the crystal can be so doped or so heated isn't calculated.", "The remaining notes are on the crystal's structure and ground state.", "The gap in r²SCAN is typically 20 to 30% too narrow, by our tests."], "caution": "Some of these results are doubtful; see the notes after them.", "structure": {"cell": {"a": 7.89, "b": 4.591, "c": 8.589, "beta": 100.09}, "sites": [["K", "2a", 0.2136, 0, 0.0305], ["H", "2a", 0.0492, 0.3714, 0.7137], ["H", "2a", 0.2142, 0.2611, 0.4991], ["H", "2a", 0.3813, 0.3989, 0.4077], ["H", "2a", 0.4781, 0.1029, 0.792], ["C", "2a", 0.1343, 0.5863, 0.33], ["C", "2a", 0.2691, 0.4602, 0.4583], ["P", "2a", 0.3692, 0.5536, 0.7617], ["O", "2a", 0.0579, 0.8196, 0.3699], ["O", "2a", 0.1012, 0.4705, 0.199], ["O", "2a", 0.2129, 0.4367, 0.8205], ["O", "2a", 0.318, 0.6643, 0.583], ["O", "2a", 0.4549, 0.8095, 0.8524], ["O", "2a", 0.4941, 0.8078, 0.2454]], "relaxed_in": "r²SCAN", "starting_structure": "a measured one from the Crystallography Open Database"}, "values": {"net_doping_per_cm3": [1e+18, 1e+19, 1e+20, 1e+21], "seebeck_coefficient_microvolt_per_K": {"300 K": [761, 563, 365, 167], "600 K": [805, 606, 408, 207], "900 K": [825, 626, 428, 227]}, "seebeck_coefficient_with_scattering_by_density_of_states_microvolt_per_K": {"300 K": [726, 528, 330, 141], "600 K": [802, 603, 405, 209], "900 K": [829, 631, 432, 233]}, "seebeck_coefficient_by_axis_microvolt_per_K": {"best conducting": {"300 K": [749, 551, 352, 153], "600 K": [789, 590, 392, 190], "900 K": [808, 610, 411, 209]}, "second": {"300 K": [813, 614, 416, 216], "600 K": [838, 640, 441, 239], "900 K": [853, 654, 456, 255]}, "third": {"300 K": [748, 550, 352, 157], "600 K": [803, 605, 406, 206], "900 K": [823, 624, 426, 224]}}, "conductivity_over_relaxation_time_1e18_per_ohm_m_s": {"300 K": [0.002, 0.02, 0.2, 1.7], "600 K": [0.0011, 0.011, 0.11, 1.0], "900 K": [0.00077, 0.0077, 0.076, 0.71]}, "conductivity_over_relaxation_time_by_axis_1e18_per_ohm_m_s": {"best conducting": {"300 K": [0.0038, 0.038, 0.37, 3.1], "600 K": [0.0018, 0.018, 0.18, 1.6], "900 K": [0.0012, 0.012, 0.12, 1.1]}, "second": {"300 K": [0.0012, 0.012, 0.12, 1.1], "600 K": [0.00089, 0.0089, 0.089, 0.86], "900 K": [0.00072, 0.0072, 0.071, 0.69]}, "third": {"300 K": [0.0011, 0.011, 0.11, 0.91], "600 K": [0.00059, 0.0059, 0.058, 0.53], "900 K": [0.00041, 0.0041, 0.04, 0.37]}}, "fermi_level_below_the_valence_band_top_eV": {"300 K": [-0.18, -0.12, -0.06, 0.0], "600 K": [-0.41, -0.29, -0.17, -0.05], "900 K": [-0.66, -0.48, -0.3, -0.11]}, "conductivity_mass_in_electron_masses": {"300 K": [14, 14, 14, 16], "600 K": [25, 25, 26, 28], "900 K": [37, 37, 37, 40]}, "seebeck_mass_in_electron_masses": {"300 K": [8.0, 8.0, 7.9, 7.2], "600 K": [5.6, 5.6, 5.5, 5.1], "900 K": [4.3, 4.3, 4.3, 4.0]}, "highest_power_factor_over_relaxation_time_1e10_W_per_m_K2_s": {"300 K": 4.9, "600 K": 4.3, "900 K": 3.6}, "doping_at_that_power_factor_per_cm3": {"300 K": 7e+20, "600 K": 1e+21, "900 K": 1e+21}, "seebeck_coefficient_at_that_power_factor_microvolt_per_K": {"300 K": 194, "600 K": 207, "900 K": 227}, "gap_of_these_bands_eV": 7.08}, "ground_state": {"method": "r²SCAN", "program": "dft", "energy_above_hull_meV_per_atom": 101, "magnetic_order": "none"}, "notes_on_the_results": {"notes": ["The holes are so heavy that they may hop rather than move in bands, which the calculation assumes.", "The bands are r²SCAN's, corrected by a fit to HSE06's own levels at 38 k-points. Near the edges the fit misses a point that is left out of it by about 1 meV, on average.", "The bands have a gap of 7.08 eV, against a gap of 5.75 eV in r²SCAN with spin–orbit coupling.", "Within 0.3 eV of their top, the valence bands have maxima at Γ (one valley), at the zone-boundary point k = (0.5, 0.5, 0) (one valley, 0.06 eV lower) and at the zone-boundary point k = (0, 0, 0.5) (one valley, 0.29 eV lower). Here k is in the reciprocal axes of the conventional cell. Valleys with a barrier of under 15 meV between them count as one. Where two bands cross, the interpolation can make the crossing look like a valley.", "The sums count the calculated bands' states within 1.2 eV of the band edges, with BoltzTraP2's limit on the Fermi function's argument (fd._FD_XMAX) set to 60. For the second set, our script finds the mean squared velocity at each energy in bins of 0.005 meV, on up to eight randomly shifted k-meshes.", "BoltzTraP2 interpolated the bands from 308 k-points that symmetry leaves distinct, and misses further points near the edges by about 1 meV. The crystal's lattice planes lie up to 8.5 Å apart, so each k-point near a band edge was put on a line of 12 across the zone, at right angles to those planes. As a check, the sums were repeated with lines of half as many, and with a Fourier series that is smoother from one line to the next, each time with other random shifts. That changes the given tables of Seebeck coefficients and conductivities by 1% or less, with a coefficient's size taken as at least 86 μV/K and at most 500.", "The highest power factor is sought among the dopings of 10¹⁷ to 10²¹ per cm³ that give the coefficient the carriers' own sign, and leave the Fermi level within 0.5 eV of the gap. At 600 and 900 K it is still rising at one of those limits."]}, "run_times": {"this_property": ["r²SCAN+SOC single point with band energies, 4 runs (28 atoms, 32 k-points): from 21 s (bands at 8 k-points) to 46 s (bands at 50 k-points) on 16 vCPUs (AMD EPYC), summing to 2.3 min.", "Gaussian-process model of a hybrid's correction to the bands, 3 runs: 1 to 2 s each on 4 vCPUs (Intel Xeon), summing to 4 s.", "HSE06+SOC single point with band energies, 2 runs (28 atoms, 18 k-points, light settings): 3.0 min (bands at 12 k-points) and 4.5 min (bands at 18 k-points) on 16 vCPUs (AMD EPYC).", "r²SCAN+SOC single point with band energies, 3 runs (28 atoms, 32 k-points, bands at 82 k-points): 2.2 to 3.8 min each on 16 vCPUs (Intel Xeon), summing to 9.5 min.", "BoltzTraP2, band interpolation and Boltzmann transport, 3 runs (28 atoms, 26 bands): from 31 s (308 irreducible k-points) to 35 s (156 irreducible k-points) on 4 vCPUs (AMD EPYC), summing to 98 s.", "BoltzTraP2, band interpolation and search for valleys (28 atoms, 26 bands, 68 irreducible k-points): 4 s on 4 vCPUs (AMD EPYC).", "Together these used 5.3 vCPU-hours."]}}